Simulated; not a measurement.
{"formula": "RbAgUS3", "space_group": "Cmcm", "property": "a calculation that gave no result", "of": {"calculation": "a core-hole calculation", "settings": {"element": "S", "functional": "hse06"}}, "method": {"name": "a core-hole calculation in HSE06, for the crystal as relaxed in r²SCAN+rVV10", "program": "dft"}, "notes": ["The remaining notes are on the crystal's structure and ground state.", "A partly filled 5f shell has several states in r²SCAN, and a calculation can end in one that is up to 0.1 eV per atom above the lowest, with another gap and another ranking of the magnetic orders.", "The ground state's moments on uranium are the spins alone, without the orbital moments that spin–orbit coupling brings. The real moments on uranium, and their order, may be quite different, or they may vanish.", "r²SCAN puts the filled 5f levels of uranium too high and the empty ones too low, so the real gap may be much wider than r²SCAN's.", "r²SCAN+rVV10 can choose the wrong magnetic order, or give one to a crystal that really has none."], "caution": "The crystal's structure or ground state is in some doubt; see the notes after the results.", "structure": {"cell": {"a": 4.108, "b": 14.315, "c": 10.503}, "sites": [["Rb", "4c", 0, 0.2587, 0.25], ["Ag", "4c", 0, 0.5461, 0.25], ["U", "4a", 0, 0, 0], ["S", "4c", 0, 0.9408, 0.25], ["S", "8f", 0, 0.376, 0.5401]], "relaxed_in": "r²SCAN+rVV10", "starting_structure": "a measured one from the Crystallography Open Database"}, "ground_state": {"method": "r²SCAN+rVV10", "program": "dft", "energy_above_hull_meV_per_atom": 0, "magnetic_order": "antiferromagnetic"}, "notes_on_the_results": {"notes": ["The electrons did not reach self-consistency.", "The remaining notes are on the crystal's structure and ground state.", "In its magnetic order, a distortion shifts atoms by up to 0.01 Å, which is averaged out in the structure that is given."]}, "run_times": {"this_calculation": ["HSE06 single point, with its SCF unconverged, 2 runs (12 atoms, 24 k-points, spin-polarised): 47 to 69 s each on 16 vCPUs (AMD EPYC)."]}}